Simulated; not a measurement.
{"formula": "SrAu2Ga3", "space_group": "C2/m", "property": "optical response and colour of a metal", "method": {"name": "r²SCAN", "program": "dft", "known_error": "In our tests on 21 metals, its reflectance near 633 nm missed the measured one by 4 percentage points in the median, but by 19 to 28 in copper, TiN and AuAl₂, and in an earlier test by 38 in VN."}, "notes": ["The spectrum is that of independent particles, without local fields or spin–orbit coupling. The free electrons' damping isn't calculated, but taken as 0.1 eV. The transitions between bands are smeared by 0.1 eV, and their lifetimes, which would smooth peaks and dips, are left out.", "A reflectance is a flat surface's at normal incidence, and the colour is that of its mirror reflection in daylight. They and ε are means over polarisations. The film is free-standing and has that mean ε, and the sunlight is AM1.5G. The sphere is far smaller than the wavelength, and a value for a range is a mean over photon energy.", "r²SCAN puts the filled d bands of Au too high, so any transitions from them begin too low, in a true metal by some tenths of an eV.", "The lowest plasmon is taken as the first energy at which ε₁ rises through zero with an ε₂ under 2, or under 5 if that zero is sharp. The strongest peak of energy loss can lie far higher. Over 8 eV ε₁ often grazes zero, so the plasmon can be many eV wide, and another zero could have counted. Its energy hasn't been tested against measurement."], "values": {"unscreened_plasma_energy_of_free_electrons_eV": 4.82, "least_unscreened_plasma_energy_over_polarisations_eV": 3.63, "polarisation_of_plasmon_and_onset": "in the direction in which the crystal conducts best", "lowest_plasmon_eV": 12.76, "interband_onset_eV": null, "reflectance_percent": {"450 nm": 58, "550 nm": 65, "633 nm": 66, "650 nm": 66}, "permittivity_at_633_nm": {"ε1": -11, "ε2": 16}, "interband_ε2": {"0.5 eV": 77, "0.75 eV": 63, "1 eV": 44, "1.25 eV": 34, "1.5 eV": 25, "2 eV": 16, "3 eV": 9.3, "5 eV": 4.7}, "plasmonic_quality_−ε1/ε2_at_633_nm": 0.65, "colour_CIELAB": {"L*": 84, "a*": 0, "b*": 5, "C*": 5}, "sunlight_absorbed_by_an_opaque_piece_percent": 32, "daylight_through_a_10_nm_film_percent": 29, "width_of_hyperbolic_range_eV": 0.0, "absorption_of_a_small_sphere_in_water_um2_per_um3": {"400 to 700 nm": 19, "700 to 1350 nm": 4.2}, "mean_interband_ε2_from_800_to_2500_nm": 47}, "structure": {"cell": {"a": 15.852, "b": 4.355, "c": 8.158, "beta": 114.09}, "sites": [["Sr", "4i", 0.144, 0, 0.0945], ["Au", "4i", 0.1775, 0, 0.6385], ["Au", "4i", 0.4877, 0, 0.8197], ["Ga", "4i", 0.008, 0, 0.35], ["Ga", "4i", 0.3233, 0, 0.5549], ["Ga", "4i", 0.3649, 0, 0.2365]], "relaxed_in": "r²SCAN", "starting_structure": "a calculated one from the Alexandria database"}, "ground_state": {"method": "r²SCAN", "program": "dft", "energy_above_hull_meV_per_atom": 68, "magnetic_order": "none"}, "notes_on_the_results": {"notes": ["The free electrons' plasma energy is 4.82 eV (5.7 along b, 4.9 at 4° from a and 3.6 nearly perpendicular to the ab plane). The plasmon is given for light polarised in the direction in which the crystal conducts best. With the transitions between bands, the lowest plasmon lies at 12.76 eV, where that polarisation's ε₁ rises through zero and ε₂, with the free electrons' part, is 0.82.", "For light polarised in the direction in which the crystal conducts best, the ε₂ of the transitions between bands is already over 1 at 0.3 eV, the lowest energy that is looked at, so no onset is given. A clear window, in which it stays under 1 just above the plasmon, is looked for only where the plasmon lies under 5 eV.", "At 633 nm, by axis, ε is −17 + 15i along b, −16 + 18i along a and 0.25 + 17i perpendicular to the ab plane. Depending on the polarisation, the reflectance runs from 51 to 75%, a contrast of 24 points.", "The absorption of a small sphere of it in water has no strong, clear peak between 0.5 and 5 eV, but rises to 102 μm² per μm³ by 5 eV. The sphere's plasmon needs ε₁ near −3.5 and a small ε₂.", "From 1.91 eV to 2.05 eV, ε₁ is negative for one polarisation and positive for another. But to count as hyperbolic it has to be larger in size than ε₂ in both, and no such range is 0.05 eV wide. Within that stretch it comes nearest at 2.00 eV, where ε is −16 + 14i along b and 0.28 + 17i perpendicular to the ab plane."]}, "run_times": {"this_property": ["r²SCAN single point with independent-particle optics (12 atoms, 288 k-points, 172 bands, k·p interpolation between the k-points): 1.9 min on 16 vCPUs (Intel Xeon)."]}}